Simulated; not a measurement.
{"formula": "BeCdGe2P4", "space_group": "I-4", "property": "point defect", "of": {"defect": "P vacancy"}, "method": {"name": "HSE06 supercell at one k-point, with the atoms held where r²SCAN left them after a search in PBEsol, and corrected for its size", "program": "VASP 6.6.1, with our DFT code for the band gap and the permittivities, and pydefect 0.10.1 for the correction", "known_error": "Seven anion vacancies' levels were 0.5 eV from measured ones on average."}, "notes": ["Charges from +3 to −1 were calculated, in a supercell of 48 atoms whose images lie 10.1 Å apart. There, at one mean-value k-point, away from Γ, VASP relaxed twelve defect structures with PBEsol, and then, with r²SCAN, the best at each charge that the defect held. A relaxation stops, often at its first step in the second functional, once it is predicted to gain under 4 meV more in the first or 8 meV in the second, and that gain is counted. One that runs out of steps may have up to 50 meV left. The size correction (after Kumagai and Oba) uses a static permittivity of 12.0 to 12.4 by axis.", "The remaining notes are on the crystal's structure and ground state.", "The gap in r²SCAN is typically 20 to 30% too narrow, by our tests."], "values": {"host_band_gap_eV": 1.72, "stable_charges": [1, 0, -1], "transition_levels": [{"charges": "+1/0", "above_valence_band_eV": 0.3, "below_conduction_band_eV": 1.41}, {"charges": "0/-1", "above_valence_band_eV": 0.72, "below_conduction_band_eV": 1.0}]}, "structure": {"cell": {"a": 5.444, "c": 10.735}, "sites": [["Be", "2a", 0, 0, 0], ["Cd", "2c", 0, 0.5, 0.25], ["Ge", "2b", 0, 0, 0.5], ["Ge", "2d", 0, 0.5, 0.75], ["P", "8g", 0.2247, 0.2538, 0.8854]], "relaxed_in": "r²SCAN", "starting_structure": "a calculated one from the Open Quantum Materials Database"}, "ground_state": {"method": "r²SCAN", "program": "our DFT code", "energy_above_hull_meV_per_atom": 44, "magnetic_order": "none"}, "notes_on_the_results": {"notes": ["VASP then ran HSE06 on four of the defect's structures and on the perfect cell, with the atoms held. Those are the states that were stable in r²SCAN or might become so, and the hybrid hasn't tested any other charge. The valence-band top is the perfect cell's highest level, moved by r²SCAN's step from its k-point to the true top, and the gap of 1.7 eV is HSE06's by our DFT code.", "As the Fermi level rises through the gap, the defect's charge goes from +1 to 0, then −1. (+1/0) lies 0.30 eV above the valence-band top and 1.41 eV below the conduction-band bottom. (0/−1) lies 0.72 eV above the valence-band top and 1.00 eV below the conduction-band bottom.", "Counting from the valence-band top, the study from r²SCAN's energies, in the same gap, has (+1/0) at 0.32 eV; (0/−1) at 0.73 eV. Not all of that study's levels are settled.", "At a charge of +1, its nearest Be (at first 2.22 Å away) moves about 0.55 Å outwards, its 2 nearest Ge (at first 2.32 to 2.36 Å away) move about 0.05 Å inwards, and its nearest Cd (at first 2.50 Å away) moves about 0.65 Å inwards. At a charge of 0, with one unpaired electron and 44% of the atoms' spin on two Ge, its nearest Be (at first 2.22 Å away) moves about 0.55 Å outwards, its 2 nearest Ge (at first 2.32 to 2.36 Å away) move about 0.15 Å inwards, and its nearest Cd (at first 2.50 Å away) moves about 0.65 Å inwards. At a charge of −1, its nearest Be (at first 2.22 Å away) moves about 0.5 Å outwards, its 2 nearest Ge (at first 2.32 to 2.36 Å away) move about 0.2 Å inwards, and its nearest Cd (at first 2.50 Å away) moves about 0.65 Å inwards."]}, "run_times": {"this_property": ["Our DFT code, r²SCAN single point (8 atoms, 75 k-points): 9 s on 4 vCPUs (Intel Xeon Platinum 8259CL).", "Our DFT code, HSE06 single point with band energies (8 atoms, 5×5×5 k-mesh, bands at 4 k-points): 77 s on 16 vCPUs (Intel Xeon).", "Our DFT code, r²SCAN single point with band energies (8 atoms, 128 k-points, bands at 4 k-points): 9 s on 4 vCPUs (Intel Xeon).", "Our DFT code, r²SCAN DFPT Γ-point phonons, permittivity and Born charges with their ground state (8 atoms, 5×5×5 k-mesh, further k-points of its own for the field's response): 23 s on 16 vCPUs (AMD EPYC).", "pydefect, finite-size charge corrections, 16 runs: 2 to 3 s each on 4 vCPUs (AMD EPYC), summing to 39 s.", "Its runs, timed or not, include those on the perfect crystal, and the semilocal search for the defect's structures."]}}